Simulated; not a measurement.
{"formula": "La3Mg", "space_group": "I4/mmm", "property": "plasma frequency and Fermi velocity", "method": {"name": "r²SCAN", "program": "The DFT code and BoltzTraP2 26.3.1", "known_error": "In our tests on 28 metals, its plasma frequencies missed the measured ones by 13% in the median and were mostly too high, most of all in the magnets Fe and FeSn, at 1.7 and 2.6 times the measured."}, "notes": ["BoltzTraP2 interpolated the bands from 1380 irreducible k-points. The sums over the Fermi surface are at 300 K, without spin–orbit coupling. The plasma frequency is Drude's, unscreened. All electrons are taken to have one mean free path λ, which isn't calculated. Correlations that make electrons heavier are left out."], "values": {"plasma_frequency_eV": 3.34, "rms_fermi_velocity_1e5_m_per_s": 3.56, "resistivity_times_mean_free_path_1e-16_ohm_m2": 16.5, "lowest_plasma_frequency_eV": 3.03, "highest_plasma_frequency_eV": 3.48, "resistivity_times_mean_free_path_along_best_axis_1e-16_ohm_m2": 15.0, "resistivity_times_mean_free_path_along_worst_axis_1e-16_ohm_m2": 20.5}, "structure": {"cell": {"a": 5.081, "c": 20.779}, "sites": [["La", "4c", 0, 0.5, 0], ["La", "4d", 0, 0.5, 0.25], ["La", "4e", 0, 0, 0.1268], ["Mg", "4e", 0, 0, 0.3735]], "relaxed_in": "r²SCAN", "starting_structure": "a calculated one from the Alexandria database"}, "ground_state": {"method": "r²SCAN", "program": "dft", "energy_above_hull_meV_per_atom": 35, "magnetic_order": "none"}, "notes_on_the_results": {"notes": ["The plasma frequency is 3.48 eV in the ab plane and 3.03 along c, with a root mean square of 3.34. On their own k-mesh, these sums have 1.13 states per eV and atom at the Fermi level.", "The resistivity times λ is 15.0 × 10⁻¹⁶ Ω m² in the ab plane and 20.5 along c, with a harmonic mean of 16.5.", "The remaining notes are on the crystal's structure and ground state.", "Another structure of this formula, one built by analogy with a form of Tb₃Mg, in space group P4/mmm, lies 29 meV per atom below the crystal."]}, "run_times": {"this_property": ["r²SCAN single point with band energies (8 atoms, 243 k-points, bands at 46 k-points): 14 s on 4 vCPUs (AMD EPYC).", "r²SCAN single point with band energies, 8 runs (8 atoms, 243 k-points): from 6 s (bands at 87 k-points) to 53 s (bands at 1,380 k-points) on 16 vCPUs, summing to 2.6 min.", "BoltzTraP2, band interpolation and Boltzmann transport, 5 runs (8 atoms): from 3 s (8 bands, 46 irreducible k-points) to 13 s (9 bands, 1,380 irreducible k-points) on 4 vCPUs, summing to 27 s.", "Together these used 44 vCPU-minutes."]}}